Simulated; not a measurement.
{"formula": "BaZn2As2", "space_group": "I4/mmm", "property": "plasma frequency and Fermi velocity", "method": {"name": "r²SCAN", "program": "The DFT code and BoltzTraP2 26.3.1", "known_error": "In our tests on 28 metals, its plasma frequencies missed the measured ones by 13% in the median and were mostly too high, most of all in the magnets Fe and FeSn, at 1.7 and 2.6 times the measured."}, "notes": ["The remaining notes are on the crystal's structure and ground state.", "A real form can lie above another if it is made at high pressure or temperature. DFT can also misrank two forms, as r²SCAN puts rutile above anatase, and hcp Co above bcc."], "caution": "Some of these results are doubtful; see the notes after them.", "structure": {"cell": {"a": 4.113, "c": 13.636}, "sites": [["Ba", "2a", 0, 0, 0], ["Zn", "4d", 0, 0.5, 0.25], ["As", "4e", 0, 0, 0.3617]], "relaxed_in": "r²SCAN", "starting_structure": "a calculated one from the Materials Project"}, "values": {"plasma_frequency_eV": null, "rms_fermi_velocity_1e5_m_per_s": null, "resistivity_times_mean_free_path_1e-16_ohm_m2": null}, "measured": ["The measured band gap is 0.23 eV, from 190 to 310 K, from the intrinsic electrical conductivity, on a polycrystal, taken here to be of the form with space group I4/mmm (Xiao et al., arXiv:1502.03522, 2015).", "A measured gap includes the effects of vibrations and of spin–orbit coupling, which usually narrow it, and an optical one is lower again by the exciton's binding. Where the gap is indirect, a value that isn't said to be direct or indirect may be the lowest direct gap."], "ground_state": {"method": "r²SCAN", "program": "dft", "energy_above_hull_meV_per_atom": 28, "magnetic_order": "none"}, "notes_on_the_results": {"notes": ["A gap has been measured in this crystal, though the bands that are used here have none. So it may really be no metal, and the results hold only for the calculated state.", "BoltzTraP2 interpolated the bands from 1066 irreducible k-points. The sums over the Fermi surface are at 300 K, without spin–orbit coupling. The plasma frequency is Drude's, unscreened. All electrons are taken to have one mean free path λ, which isn't calculated. Correlations that make electrons heavier are left out. The figures below failed a check, so they are only a guide, and aren't given as values.", "The plasma frequency is 0.16 eV in the ab plane and 0.18 along c, with a root mean square of 0.17. The root-mean-square velocity is 2.39 × 10⁵ m/s. On their own k-mesh, these sums have 0.004 states per eV and atom at the Fermi level.", "The resistivity times λ is 4900 × 10⁻¹⁶ Ω m² in the ab plane and 4100 along c, with a harmonic mean of 4600. A product of over 999 isn't given as a value, since it is only rough, and the k-mesh's noise can make it far too low.", "With under 0.02 states per eV and atom at the Fermi level the sums are unsure, since the k-meshes may miss or misjudge such small pockets of carriers. The valence and conduction bands overlap by next to nothing, if at all, so the number of carriers depends strongly on the temperature.", "A plasma frequency under 0.2 eV may be mostly the k-mesh's noise.", "The remaining notes are on the crystal's structure and ground state.", "The crystal lies 28 meV per atom above another structure of this formula, a measured one (COD 7221354) in space group Pnma.", "The ground state's bands, in r²SCAN, touch or overlap only slightly, and that functional can close a real gap."]}, "run_times": {"this_property": ["r²SCAN single point with band energies, 5 runs (5 atoms, 400 k-points): from 9 s (bands at 87 k-points) to 20 s (bands at 320 k-points) on 4 vCPUs (AMD EPYC), summing to 66 s.", "r²SCAN single point with band energies, 2 runs (5 atoms, 400 k-points): 9 s (bands at 525 k-points) and 14 s (bands at 1,066 k-points) on 16 vCPUs (AMD EPYC).", "BoltzTraP2, band interpolation and Boltzmann transport, 4 runs (5 atoms, 4 bands): from 2 s (87 irreducible k-points) to 6 s (1,066 irreducible k-points) on 4 vCPUs (AMD EPYC), summing to 13 s.", "Together these used 11 vCPU-minutes."]}}